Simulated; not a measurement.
{"material": "YPd₃ on diamond(111)", "family": "contacts to diamond", "design": {"semiconductor": "diamond", "face": "(111)", "contact": "YPd3", "termination": null}, "name": "YPd₃ on diamond(111)", "semiconductor": "diamond", "semiconductor_face": "(111)", "contact": "YPd3", "contact_structure": "relaxed from COD 1522384", "contact_space_group": "Pm-3m", "spin": "none, so any magnetic order is left out", "terminating_element": null, "segregated_element": null, "method": "Periodic cells of alternating semiconductor and contact, each with two interfaces and its own orientation of the contact, which takes the strain. The learned potential PET-MAD chose each cell's endings and arrangement. Our DFT code then relaxed all but the semiconductor's middle in r²SCAN (PAW, 480 eV). A barrier joins r²SCAN's Fermi level to the bulk's HSE06 band edges through the electrostatic potential in that middle, with spin–orbit coupling in the valence edge. It and the interface energy are means of the cell's two interfaces. The interface energy is against the bulk semiconductor and the strained contact, whose strain energy is the learned potential's, at the chemical potentials given, which are in the middle of any range that is left free, and against the pure element for any added atoms. That with no reservoir has each cell at the potentials that favour it least, of those that the two crystals allow. A relaxation has settled once its forces are under 0.12 eV/Å and the next step promises under 0.03 eV, or once they are under 0.35 eV/Å and two steps have gained under 0.03 eV.", "check_against_measurements": {"summary": "This method failed its comparison with measurements on such contacts. Against published hole barriers of 38 contacts on bare or terminated diamond, it was 0.62 eV off (root mean square), and 0.31 eV too high on average. The difference between two contacts or terminations was 0.66 eV off, which ties with the 0.67 eV of predicting none. Compounds and interface energies are unchecked. That comparison came before terminated faces were made to keep their order, and a rerun of most of those cases was no better. The calculated gap is 5.30 eV, against a measured 5.47 (as quoted by Baumann and Nemanich, Journal of Applied Physics 83, 2072, 1998). So these values are this method's, and aren't known to be a real contact's.", "properties": {}}, "notes": ["with one cell, the barrier is that of the arrangement found, and another search could give a different one", "every interface is clean and at 0 K; the search lets the outer 3 to 4 Å of each crystal mix, which for a reactive metal can take up most or all of the contact, as that may be only 11 Å thick", "the search is short and can miss the lowest arrangement, and the barriers have no image lowering or band bending", "the k-mesh is shifted to leave out the zone's centre, so states at a band's very edge aren't sampled; a negative barrier means that the Fermi level lies in the band, and its size is rough", "VASP supplied the band edges' small steps from the k-mesh to the true extrema, and the spin–orbit shift"], "electron_barrier_eV": 4.2, "hole_barrier_eV": 1.1, "hse06_band_gap_eV": 5.3, "interface_energy_J_per_m2": 3.58, "interface_energy_with_no_reservoir_J_per_m2": 4.11, "values_are": "means over the cells", "cells_without_a_result": 0, "barrier_standard_error_eV": 0.14, "barrier_standard_error_is": "from the 0.14 eV by which such a contact's cells usually scatter", "chemical_potentials_against_the_elements_eV": {"C": 0.0, "Y": -1.81, "Pd": -0.6}, "cells": [{"contact_face": "(100)", "contact_strains_percent": [6.5, 2.5], "area_angstrom2": 54.9, "formula": "C180Pd30Y12", "electron_barrier_eV": 4.2, "hole_barrier_eV": 1.1, "interface_energy_J_per_m2": 3.58, "k_mesh": [6, 2, 1], "largest_force_eV_per_angstrom": 0.254, "relaxation_settled": true, "thickest_mixed_layer_angstrom": 0.0, "contact_atoms": 42, "contact_atoms_over_3.6_angstrom_from_the_semiconductors": 30, "structure_from_the_learned_potential": {"lattice_angstrom": [[0.0, 4.361, 0.0], [-12.589, 0.0, 0.0], [-0.472, 0.017, 32.745]], "species": ["Pd", "Pd", "Pd", "Pd", "Pd", "Pd", "Pd", "Pd", "Y", "Pd", "Y", "Y", "C", "C", "C", "C", "C", "C", "C", "C", "C", "C", "C", "C", "C", "C", "C", "C", "C", "C", "C", "C", "C", "C", "C", "C", "C", "C", "C", "C", "C", "C", "C", "C", "C", "C", "C", "C", "C", "C", "C", "C", "C", "C", "C", "C", "C", "C", "C", "C", "C", "C", "C", "C", "C", "C", "C", "C", "C", "C", "C", "C", "C", "C", "C", "C", "C", "C", "C", "C", "C", "C", "C", "C", "C", "C", "C", "C", "C", "C", "C", "C", "C", "C", "C", "C", "C", "C", "C", "C", "C", "C", "C", "C", "C", "C", "C", "C", "C", "C", "C", "C", "C", "C", "C", "C", "C", "C", "C", "C", "C", "C", "C", "C", "C", "C", "C", "C", "C", "C", "C", "C", "C", "C", "C", "C", "C", "C", "C", "C", "C", "C", "C", "C", "C", "C", "C", "C", "C", "C", "C", "C", "C", "C", "C", "C", "C", "C", "C", "C", "C", "C", "C", "C", "C", "C", "C", "C", "C", "C", "C", "C", "C", "C", "C", "C", "C", "C", "C", "C", "C", "C", "C", "C", "C", "C", "C", "C", "C", "C", "C", "C", "Y", "Y", "Pd", "Y", "Pd", "Pd", "Pd", "Pd", "Pd", "Pd", "Pd", "Pd", "Y", "Pd", "Y", "Pd", "Y", "Pd", "Pd", "Pd", "Pd", "Pd", "Pd", "Pd", "Y", "Pd", "Y", "Pd", "Y", "Pd"], "cartesian_positions_angstrom": [[-2.498, 3.981, -12.532], [-0.405, 1.793, -12.49], [-4.593, 1.796, -12.488], [-10.891, 4.004, -12.463], [-6.691, 4.011, -12.461], [-8.792, 1.821, -12.43], [-0.465, 3.946, -10.532], [-4.538, 3.957, -10.538], [-2.498, 1.755, -10.529], [-8.79, 4.029, -10.484], [-10.933, 1.844, -10.483], [-6.653, 1.86, -10.478], [-3.802, 0.696, -8.504], [-1.239, 0.695, -8.497], [-5.034, 2.927, -8.496], [-0.003, 2.926, -8.491], [-8.815, 0.701, -8.464], [-7.57, 2.926, -8.457], [-10.058, 2.925, -8.453], [-11.325, 0.72, -8.442], [-6.303, 0.721, -8.444], [-2.52, 2.898, -8.435], [-5.045, 1.448, -8.039], [-12.581, 1.446, -8.033], [-2.521, 1.435, -8.036], [-7.558, 1.45, -8.026], [-10.069, 1.452, -8.022], [-6.297, 3.646, -8.016], [-11.328, 3.644, -8.011], [-3.775, 3.622, -7.995], [-1.262, 3.619, -7.99], [-8.813, 3.624, -7.962], [-2.519, 1.438, -6.428], [-5.034, 1.452, -6.426], [-0.001, 1.462, -6.423], [-11.343, 3.628, -6.412], [-6.296, 3.628, -6.414], [-10.068, 1.452, -6.411], [-3.778, 3.631, -6.416], [-1.253, 3.63, -6.412], [-7.56, 1.459, -6.412], [-8.82, 3.641, -6.398], [-0.004, 4.368, -5.917], [-11.329, 2.181, -5.917], [-1.259, 2.174, -5.923], [-5.036, -0.005, -5.919], [-3.78, 2.174, -5.924], [-2.516, 4.354, -5.915], [-6.292, 2.178, -5.92], [-10.084, 4.358, -5.911], [-8.817, 2.182, -5.908], [-7.556, 4.361, -5.913], [-5.04, 0.004, -4.366], [-12.59, 0.008, -4.368], [-11.331, 2.182, -4.364], [-1.262, 2.179, -4.368], [-3.781, 2.176, -4.37], [-2.522, 4.362, -4.366], [-10.077, 0.004, -4.362], [-6.297, 2.176, -4.369], [-7.553, 0.002, -4.364], [-8.811, 2.179, -4.363], [-3.779, 0.726, -3.85], [-5.04, 2.907, -3.853], [-1.264, 0.726, -3.852], [-2.523, 2.906, -3.855], [-11.333, 0.73, -3.847], [-0.002, 2.913, -3.853], [-8.814, 0.727, -3.851], [-10.068, 2.91, -3.852], [-6.297, 0.726, -3.846], [-7.553, 2.909, -3.852], [-3.777, 0.727, -2.313], [-5.036, 2.907, -2.313], [-1.259, 0.727, -2.313], [-2.518, 2.907, -2.313], [-11.33, 0.727, -2.313], [0.0, 2.907, -2.313], [-8.812, 0.727, -2.313], [-10.071, 2.907, -2.313], [-6.294, 0.727, -2.313], [-7.553, 2.907, -2.313], [-2.518, 1.454, -1.799], [-3.777, 3.634, -1.799], [0.0, 1.454, -1.799], [-1.259, 3.634, -1.799], [-10.071, 1.454, -1.799], [-11.33, 3.634, -1.799], [-7.553, 1.454, -1.799], [-8.812, 3.634, -1.799], [-5.036, 1.454, -1.799], [-6.294, 3.634, -1.799], [-2.518, 1.454, -0.257], [-3.777, 3.634, -0.257], [0.0, 1.454, -0.257], [-1.259, 3.634, -0.257], [-10.071, 1.454, -0.257], [-11.33, 3.634, -0.257], [-7.553, 1.454, -0.257], [-8.812, 3.634, -0.257], [-5.036, 1.454, -0.257], [-6.294, 3.634, -0.257], [-1.259, 2.18, 0.257], [-2.518, 4.361, 0.257], [-11.33, 2.18, 0.257], [0.0, 4.361, 0.257], [-8.812, 2.18, 0.257], [-10.071, 4.361, 0.257], [-6.294, 2.18, 0.257], [-7.553, 4.361, 0.257], [-3.777, 2.18, 0.257], [-5.036, 4.361, 0.257], [-1.259, 2.18, 1.799], [-2.518, 4.361, 1.799], [-11.33, 2.18, 1.799], [0.0, 4.361, 1.799], [-8.812, 2.18, 1.799], [-10.071, 4.361, 1.799], [-6.294, 2.18, 1.799], [-7.553, 4.361, 1.799], [-3.777, 2.18, 1.799], [-5.036, 4.361, 1.799], [0.0, 2.907, 2.313], [-1.259, 0.727, 2.313], [-10.071, 2.907, 2.313], [-11.33, 0.727, 2.313], [-7.553, 2.907, 2.313], [-8.812, 0.727, 2.313], [-5.036, 2.907, 2.313], [-6.294, 0.727, 2.313], [-2.518, 2.907, 2.313], [-3.777, 0.727, 2.313], [-0.002, 2.905, 3.852], [-1.259, 0.73, 3.853], [-10.078, 2.906, 3.852], [-11.335, 0.729, 3.849], [-7.557, 2.907, 3.851], [-8.818, 0.723, 3.854], [-5.046, 2.908, 3.852], [-6.3, 0.73, 3.852], [-2.519, 2.911, 3.848], [-3.776, 0.726, 3.85], [0.001, 1.454, 4.368], [-7.562, 1.455, 4.363], [-8.816, 3.629, 4.363], [-5.036, 1.452, 4.357], [-3.78, 3.63, 4.356], [-1.261, 3.635, 4.363], [-6.304, 3.637, 4.361], [-11.334, 3.638, 4.364], [-10.079, 1.454, 4.367], [-2.519, 1.459, 4.361], [-5.035, 1.454, 5.902], [-12.59, 1.448, 5.919], [-7.544, 1.444, 5.915], [-11.318, 3.638, 5.913], [-3.782, 3.635, 5.905], [-6.291, 3.631, 5.906], [-1.266, 3.637, 5.916], [-8.811, 3.63, 5.913], [-2.518, 1.449, 5.912], [-10.06, 1.462, 5.919], [-5.039, 4.361, 6.399], [-3.782, 2.179, 6.406], [-6.286, 2.179, 6.404], [-10.06, 0.007, 6.405], [-7.551, -0.004, 6.408], [-2.523, 4.365, 6.414], [-11.326, 2.19, 6.415], [-12.588, -0.008, 6.409], [-1.257, 2.173, 6.417], [-8.802, 2.171, 6.416], [-5.032, 0.004, 7.966], [-10.071, 0.01, 7.981], [-12.586, 0.002, 7.986], [-2.525, 4.347, 8.009], [-7.537, 4.348, 8.007], [-6.292, 2.192, 8.011], [-3.78, 2.185, 8.016], [-11.332, 2.194, 8.021], [-1.271, 2.188, 8.025], [-8.807, 2.182, 8.026], [-11.329, 0.729, 8.427], [-7.551, 2.91, 8.434], [-2.525, 2.911, 8.44], [-3.79, 0.714, 8.449], [-6.272, 0.719, 8.448], [-5.035, 2.929, 8.463], [-1.258, 0.704, 8.477], [-8.808, 0.7, 8.48], [-0.023, 2.928, 8.49], [-10.054, 2.934, 8.488], [-7.193, 1.776, 10.476], [-2.942, 1.794, 10.488], [-5.068, 3.948, 10.498], [-11.366, 1.891, 10.519], [-9.318, 4.06, 10.526], [-0.822, 4.079, 10.532], [-5.072, 1.797, 12.439], [-7.169, 3.989, 12.463], [-9.267, 1.839, 12.478], [-2.968, 3.997, 12.47], [-0.871, 1.851, 12.487], [-11.363, 4.026, 12.522], [-7.161, 1.823, 14.415], [-9.253, 4.011, 14.421], [-2.984, 1.824, 14.417], [-5.073, 4.006, 14.404], [-11.36, 1.834, 14.441], [-0.882, 4.013, 14.428], [-9.259, 1.825, 16.375], [-7.17, 4.008, 16.373], [-5.082, 1.827, 16.369], [-2.979, 4.006, 16.366], [-0.872, 1.828, 16.372], [-11.353, 4.013, 16.378], [-7.181, 1.831, 18.33], [-9.264, 4.007, 18.348], [-2.975, 1.824, 18.298], [-5.085, 4.006, 18.32], [-11.351, 1.831, 18.33], [-0.861, 4.007, 18.318]]}, "structure_relaxed_in_r2scan": {"lattice_angstrom": [[0.0, 4.361, 0.0], [-12.589, 0.0, 0.0], [-0.46, 0.061, 32.672]], "species": ["Pd", "Pd", "Pd", "Pd", "Pd", "Pd", "Pd", "Pd", "Y", "Pd", "Y", "Y", "C", "C", "C", "C", "C", "C", "C", "C", "C", "C", "C", "C", "C", "C", "C", "C", "C", "C", "C", "C", "C", "C", "C", "C", "C", "C", "C", "C", "C", "C", "C", "C", "C", "C", "C", "C", "C", "C", "C", "C", "C", "C", "C", "C", "C", "C", "C", "C", "C", "C", "C", "C", "C", "C", "C", "C", "C", "C", "C", "C", "C", "C", "C", "C", "C", "C", "C", "C", "C", "C", "C", "C", "C", "C", "C", "C", "C", "C", "C", "C", "C", "C", "C", "C", "C", "C", "C", "C", "C", "C", "C", "C", "C", "C", "C", "C", "C", "C", "C", "C", "C", "C", "C", "C", "C", "C", "C", "C", "C", "C", "C", "C", "C", "C", "C", "C", "C", "C", "C", "C", "C", "C", "C", "C", "C", "C", "C", "C", "C", "C", "C", "C", "C", "C", "C", "C", "C", "C", "C", "C", "C", "C", "C", "C", "C", "C", "C", "C", "C", "C", "C", "C", "C", "C", "C", "C", "C", "C", "C", "C", "C", "C", "C", "C", "C", "C", "C", "C", "C", "C", "C", "C", "C", "C", "C", "C", "C", "C", "C", "C", "Y", "Y", "Pd", "Y", "Pd", "Pd", "Pd", "Pd", "Pd", "Pd", "Pd", "Pd", "Y", "Pd", "Y", "Pd", "Y", "Pd", "Pd", "Pd", "Pd", "Pd", "Pd", "Pd", "Y", "Pd", "Y", "Pd", "Y", "Pd"], "cartesian_positions_angstrom": [[-2.508, 3.959, -12.473], [-0.41, 1.754, -12.442], [-4.607, 1.755, -12.439], [-10.901, 3.98, -12.432], [-6.704, 3.981, -12.43], [-8.802, 1.829, -12.394], [-0.443, 3.898, -10.522], [-4.574, 3.905, -10.52], [-2.507, 1.741, -10.499], [-8.803, 4.041, -10.483], [-10.921, 1.816, -10.464], [-6.684, 1.82, -10.464], [-3.796, 0.703, -8.489], [-1.243, 0.703, -8.487], [-5.03, 2.937, -8.489], [-0.01, 2.936, -8.488], [-8.812, 0.704, -8.481], [-7.575, 2.927, -8.445], [-10.054, 2.925, -8.442], [-11.337, 0.719, -8.426], [-6.292, 0.719, -8.427], [-2.52, 2.912, -8.414], [-5.036, 1.454, -8.035], [-12.592, 1.455, -8.031], [-2.52, 1.444, -8.03], [-7.555, 1.452, -8.022], [-10.071, 1.45, -8.021], [-6.304, 3.643, -8.013], [-11.324, 3.642, -8.009], [-3.775, 3.633, -7.972], [-1.266, 3.632, -7.971], [-8.815, 3.637, -7.952], [-2.519, 1.449, -6.422], [-5.034, 1.468, -6.427], [-0.004, 1.462, -6.423], [-11.328, 3.637, -6.415], [-6.295, 3.636, -6.419], [-10.073, 1.459, -6.414], [-3.779, 3.641, -6.408], [-1.254, 3.636, -6.406], [-7.56, 1.462, -6.415], [-8.81, 3.635, -6.397], [0.003, 4.366, -5.914], [-11.334, 2.188, -5.921], [-1.259, 2.182, -5.917], [-5.039, 0.009, -5.92], [-3.778, 2.187, -5.918], [-2.515, 4.362, -5.909], [-6.296, 2.186, -5.922], [-10.07, 4.364, -5.911], [-8.817, 2.184, -5.908], [-7.551, 4.366, -5.913], [-5.036, 0.005, -4.37], [-12.588, 0.003, -4.365], [-11.33, 2.181, -4.367], [-1.264, 2.177, -4.365], [-3.773, 2.18, -4.366], [-2.519, 4.362, -4.36], [-10.071, 0.002, -4.362], [-6.295, 2.184, -4.369], [-7.552, 0.005, -4.364], [-8.812, 2.18, -4.362], [-3.778, 0.73, -3.853], [-5.034, 2.91, -3.859], [-1.259, 0.726, -3.853], [-2.518, 2.908, -3.853], [-11.33, 0.729, -3.854], [-0.002, 2.907, -3.859], [-8.813, 0.73, -3.852], [-10.071, 2.907, -3.854], [-6.293, 0.732, -3.855], [-7.554, 2.91, -3.855], [-3.777, 0.727, -2.313], [-5.036, 2.907, -2.313], [-1.259, 0.727, -2.313], [-2.518, 2.907, -2.313], [-11.33, 0.727, -2.313], [0.0, 2.907, -2.313], [-8.812, 0.727, -2.313], [-10.071, 2.907, -2.313], [-6.294, 0.727, -2.313], [-7.553, 2.907, -2.313], [-2.518, 1.454, -1.799], [-3.777, 3.634, -1.799], [0.0, 1.454, -1.799], [-1.259, 3.634, -1.799], [-10.071, 1.454, -1.799], [-11.33, 3.634, -1.799], [-7.553, 1.454, -1.799], [-8.812, 3.634, -1.799], [-5.036, 1.454, -1.799], [-6.294, 3.634, -1.799], [-2.518, 1.454, -0.257], [-3.777, 3.634, -0.257], [0.0, 1.454, -0.257], [-1.259, 3.634, -0.257], [-10.071, 1.454, -0.257], [-11.33, 3.634, -0.257], [-7.553, 1.454, -0.257], [-8.812, 3.634, -0.257], [-5.036, 1.454, -0.257], [-6.294, 3.634, -0.257], [-1.259, 2.18, 0.257], [-2.518, 4.361, 0.257], [-11.33, 2.18, 0.257], [0.0, 4.361, 0.257], [-8.812, 2.18, 0.257], [-10.071, 4.361, 0.257], [-6.294, 2.18, 0.257], [-7.553, 4.361, 0.257], [-3.777, 2.18, 0.257], [-5.036, 4.361, 0.257], [-1.259, 2.18, 1.799], [-2.518, 4.361, 1.799], [-11.33, 2.18, 1.799], [0.0, 4.361, 1.799], [-8.812, 2.18, 1.799], [-10.071, 4.361, 1.799], [-6.294, 2.18, 1.799], [-7.553, 4.361, 1.799], [-3.777, 2.18, 1.799], [-5.036, 4.361, 1.799], [0.0, 2.907, 2.313], [-1.259, 0.727, 2.313], [-10.071, 2.907, 2.313], [-11.33, 0.727, 2.313], [-7.553, 2.907, 2.313], [-8.812, 0.727, 2.313], [-5.036, 2.907, 2.313], [-6.294, 0.727, 2.313], [-2.518, 2.907, 2.313], [-3.777, 0.727, 2.313], [-0.0, 2.904, 3.855], [-1.258, 0.723, 3.858], [-10.067, 2.906, 3.853], [-11.328, 0.724, 3.852], [-7.552, 2.904, 3.855], [-8.813, 0.723, 3.859], [-5.032, 2.902, 3.852], [-6.292, 0.725, 3.855], [-2.514, 2.902, 3.853], [-3.773, 0.721, 3.855], [0.004, 1.452, 4.368], [-7.552, 1.451, 4.368], [-8.81, 3.629, 4.372], [-5.032, 1.452, 4.366], [-3.772, 3.626, 4.365], [-1.259, 3.629, 4.371], [-6.292, 3.628, 4.363], [-11.328, 3.631, 4.363], [-10.074, 1.455, 4.367], [-2.517, 1.451, 4.371], [-5.044, 1.45, 5.914], [-12.595, 1.452, 5.92], [-7.559, 1.448, 5.923], [-11.329, 3.631, 5.912], [-3.776, 3.626, 5.914], [-6.295, 3.631, 5.912], [-1.261, 3.63, 5.921], [-8.81, 3.63, 5.92], [-2.518, 1.45, 5.924], [-10.073, 1.453, 5.918], [-5.035, 4.357, 6.4], [-3.784, 2.171, 6.42], [-6.299, 2.177, 6.419], [-10.069, -0.001, 6.408], [-7.552, -0.002, 6.418], [-2.52, 4.36, 6.419], [-11.334, 2.184, 6.427], [-12.589, -0.002, 6.412], [-1.26, 2.172, 6.432], [-8.819, 2.172, 6.427], [-5.038, 0.007, 7.955], [-10.075, 0.002, 7.972], [-12.584, 0.002, 7.977], [-2.524, 4.354, 8.013], [-7.554, 4.354, 8.012], [-6.29, 2.18, 8.026], [-3.782, 2.186, 8.027], [-11.333, 2.19, 8.034], [-1.259, 2.18, 8.039], [-8.81, 2.183, 8.035], [-11.329, 0.722, 8.419], [-7.552, 2.917, 8.428], [-2.515, 2.916, 8.432], [-3.794, 0.711, 8.445], [-6.283, 0.706, 8.451], [-5.039, 2.939, 8.482], [-1.252, 0.699, 8.494], [-8.824, 0.702, 8.495], [-0.02, 2.932, 8.49], [-10.054, 2.931, 8.49], [-7.18, 1.819, 10.468], [-2.953, 1.828, 10.473], [-5.064, 3.962, 10.488], [-11.361, 1.903, 10.502], [-9.291, 4.097, 10.524], [-0.841, 4.112, 10.528], [-5.067, 1.81, 12.402], [-7.163, 4.018, 12.435], [-9.261, 1.885, 12.442], [-2.969, 4.022, 12.44], [-0.87, 1.892, 12.446], [-11.36, 4.044, 12.477], [-7.156, 1.843, 14.395], [-9.249, 4.033, 14.396], [-2.98, 1.841, 14.394], [-5.069, 4.025, 14.385], [-11.357, 1.86, 14.416], [-0.882, 4.032, 14.402], [-9.256, 1.845, 16.341], [-7.165, 4.028, 16.34], [-5.074, 1.851, 16.338], [-2.975, 4.018, 16.336], [-0.869, 1.848, 16.34], [-11.352, 4.04, 16.343], [-7.174, 1.854, 18.284], [-9.261, 4.032, 18.296], [-2.971, 1.838, 18.261], [-5.08, 4.025, 18.282], [-11.348, 1.857, 18.285], [-0.857, 4.027, 18.277]]}}], "notes_on_the_results": {"notes": ["the search could add or remove atoms at the chemical potentials given, as if from a reservoir, and the interface energy includes what that gained; had the two crystals been their only source, with pure elements left over, the same cells would give 4.11 J/m², or less if those elements reacted in turn"]}, "run_times": ["structure search with the learned potential PET-MAD (222 atoms): 1,852 s on 16 vCPUs (AMD EPYC).", "r²SCAN relaxation in our DFT code (222 atoms): 2,036 s on 16 vCPUs (Intel Xeon).", "r²SCAN single point in our DFT code (222 atoms): 543 s on 16 vCPUs (AMD EPYC)."]}